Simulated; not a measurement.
{"formula": "Ag6(AsF6)F6", "space_group": "R-3", "property": "phonon spectrum", "method": {"name": "harmonic phonons by finite displacements in r²SCAN", "program": "The DFT code for the forces and phonopy 4.13 for the interpolation, with our own scripts for the force constants and sums", "known_error": "In our tests on crystals that r²SCAN makes magnetic metals, the highest optical frequency at Γ, without any longitudinal shift, was typically 4% from the measured one and at worst 19% (12 crystals), but it gave a stable ferromagnet (hcp Co) a large imaginary mode in two programs."}, "notes": ["The force constants are from frozen waves at 4 distinct wavevectors, on a superlattice that is at least 13 Å across. The softest waves were calculated again with more k-points.", "The electrons are smeared by 0.15 eV, which weakens any anomaly that comes from the Fermi surface.", "The sums over the modes are given whether or not the crystal survives to each temperature, and leave out anharmonicity, thermal expansion, the electrons' part and the spins' part.", "The k-points can move a metal's low modes far: in our tests a denser mesh raised one by half in one metal, and made a large imaginary one real in another.", "The spectrum is that of this magnetic state, and weak moments that the real metal lacks could hide an instability.", "An instability that the Fermi surface causes between the calculated wavevectors could be missed, as could a weak one to a uniform strain.", "The Debye temperature is that of a Debye spectrum with the same mean frequency, and can lie far from the usual one, which rests on the sound waves.", "Wavevectors q are in the reciprocal axes of the conventional cell. After ≡ comes the shortest equivalent one.", "The remaining notes are on the crystal's structure and ground state.", "Without a U, r²SCAN can turn an insulating oxide or halide with moments into a metal.", "r²SCAN can give a metal moments that are too large, or that the real one lacks, and can choose the wrong order."], "caution": "Some of these results are doubtful; see the notes after them.", "structure": {"cell": {"a": 10.173, "c": 9.873}, "sites": [["Ag", "18f", 0.0333, 0.2406, 0.6414], ["As", "3a", 0, 0, 0], ["F", "18f", 0.0171, 0.2323, 0.3939], ["F", "18f", 0.0594, 0.1603, 0.8982]], "relaxed_in": "r²SCAN", "starting_structure": "a calculated one from the Open Quantum Materials Database"}, "values": {"has_imaginary_modes": false, "highest_frequency_cm-1": 657, "optical_frequencies_at_gamma_cm-1": [43, 43, 45, 46, 47, 49, 49, 52, 52, 59, 59, 67, 68, 68, 75, 87, 105, 105, 108, 132, 132, 143, 143, 144, 156, 156, 164, 198, 198, 213, 213, 226, 233, 235, 235, 236, 265, 309, 309, 339, 339, 349, 349, 352, 370, 370, 375, 381, 545, 545, 634, 651, 652, 652], "frequencies_at_zone_boundary_cm-1": {"q = (1/2, 0, 1/2)": [19, 24, 31, 32, 37, 42, 47, 49, 49, 52, 54, 56, 59, 59, 65, 68, 71, 73, 82, 96, 105, 106, 130, 130, 145, 147, 150, 154, 158, 160, 196, 201, 212, 216, 217, 230, 233, 235, 242, 267, 293, 310, 348, 348, 349, 352, 361, 367, 370, 370, 375, 542, 545, 634, 652, 652, 656], "q = (0, 1/2, 1)": [24, 25, 27, 28, 37, 38, 40, 46, 46, 53, 57, 61, 63, 64, 68, 68, 71, 73, 82, 87, 105, 115, 124, 136, 146, 148, 149, 151, 154, 159, 191, 202, 203, 213, 224, 230, 233, 235, 242, 268, 304, 308, 348, 348, 348, 352, 363, 366, 371, 371, 375, 540, 543, 634, 652, 656, 656], "q = (0, 0, 3/2) ≡ (0, 1, 1/2)": [24, 24, 34, 38, 38, 39, 44, 44, 48, 52, 52, 54, 54, 54, 55, 74, 74, 82, 88, 88, 88, 124, 132, 132, 146, 147, 147, 156, 156, 163, 181, 181, 212, 212, 217, 230, 233, 233, 250, 264, 319, 319, 342, 342, 348, 348, 352, 371, 371, 376, 379, 540, 540, 633, 656, 656, 657]}, "dispersion_cm-1": {"(ζ, 0, 0)": {"ζ = 0": [0, 0, 0, 43, 43, 45, 46, 47, 49, 49, 52, 52, 59, 59, 67, 68, 68, 75, 87, 105, 105, 108, 132, 132, 143, 143, 144, 156, 156, 164, 198, 198, 213, 213, 226, 233, 235, 235, 236, 265, 309, 309, 339, 339, 349, 349, 352, 370, 370, 375, 381, 545, 545, 634, 651, 652, 652], "ζ = 3/4*": [20, 21, 25, 32, 38, 41, 41, 45, 48, 52, 56, 57, 61, 64, 67, 68, 71, 79, 81, 90, 100, 116, 130, 132, 146, 147, 148, 151, 159, 160, 188, 197, 209, 213, 218, 230, 234, 234, 249, 263, 306, 314, 345, 348, 349, 350, 352, 370, 371, 375, 376, 541, 543, 634, 654, 654, 656], "ζ = 3/2": [24, 25, 27, 28, 37, 38, 40, 46, 46, 53, 57, 61, 63, 64, 68, 68, 71, 73, 82, 87, 105, 115, 124, 136, 146, 148, 149, 151, 154, 159, 191, 202, 203, 213, 224, 230, 233, 235, 242, 268, 304, 308, 348, 348, 348, 352, 363, 366, 371, 371, 375, 540, 543, 634, 652, 656, 656]}, "(ζ, ζ, 0)": {"ζ = 0": [0, 0, 0, 43, 43, 45, 46, 47, 49, 49, 52, 52, 59, 59, 67, 68, 68, 75, 87, 105, 105, 108, 132, 132, 143, 143, 144, 156, 156, 164, 198, 198, 213, 213, 226, 233, 235, 235, 236, 265, 309, 309, 339, 339, 349, 349, 352, 370, 370, 375, 381, 545, 545, 634, 651, 652, 652], "ζ = 1/3*": [16, 20, 29, 30, 38, 40, 41, 47, 49, 51, 57, 59, 63, 64, 67, 68, 72, 73, 83, 87, 102, 120, 122, 133, 145, 147, 150, 152, 156, 160, 198, 201, 205, 214, 221, 230, 234, 235, 241, 268, 300, 305, 348, 348, 352, 357, 358, 364, 370, 371, 375, 542, 544, 634, 652, 655, 655], "ζ = 1/2": [24, 25, 27, 28, 37, 38, 40, 46, 46, 53, 57, 61, 63, 64, 68, 68, 71, 73, 82, 87, 105, 115, 124, 136, 146, 148, 149, 151, 154, 159, 191, 202, 203, 213, 224, 230, 233, 235, 242, 268, 304, 308, 348, 348, 348, 352, 363, 366, 371, 371, 375, 540, 543, 634, 652, 656, 656]}, "(0, 0, ζ)": {"ζ = 0": [0, 0, 0, 43, 43, 45, 46, 47, 49, 49, 52, 52, 59, 59, 67, 68, 68, 75, 87, 105, 105, 108, 132, 132, 143, 143, 144, 156, 156, 164, 198, 198, 213, 213, 226, 233, 235, 235, 236, 265, 309, 309, 339, 339, 349, 349, 352, 370, 370, 375, 381, 545, 545, 634, 651, 652, 652], "ζ = 3/4*": [17, 17, 35, 36, 40, 40, 43, 46, 46, 52, 52, 55, 61, 61, 68, 70, 70, 78, 82, 96, 96, 116, 130, 130, 147, 147, 149, 156, 156, 160, 192, 192, 213, 213, 221, 230, 233, 233, 245, 264, 314, 314, 341, 341, 349, 349, 352, 370, 370, 375, 380, 543, 543, 634, 653, 654, 654], "ζ = 3/2": [24, 24, 34, 38, 38, 39, 44, 44, 48, 52, 52, 54, 54, 54, 55, 74, 74, 82, 88, 88, 88, 124, 132, 132, 146, 147, 147, 156, 156, 163, 181, 181, 212, 212, 217, 230, 233, 233, 250, 264, 319, 319, 342, 342, 348, 348, 352, 371, 371, 376, 379, 540, 540, 633, 656, 656, 657]}}, "density_of_states": {"bin_width_cm-1": 40, "percent_of_modes": [9, 23, 7, 13, 3, 12, 3, 4, 9, 7, 0, 0, 0, 4, 0, 2, 5]}, "mean_frequency_cm-1": 214, "mean_frequency_by_element_cm-1": {"Ag": 89, "As": 334, "F": 267}, "debye_temperature_of_the_mean_frequency_K": 411, "widest_gap_cm-1": 159, "branch_groups": [{"branches": 24, "range_cm-1": [0, 136], "kinetic_energy_percent": {"Ag": 64, "F": 31}}, {"branches": 6, "range_cm-1": [143, 165], "kinetic_energy_percent": {"F": 82, "Ag": 17}}, {"branches": 9, "range_cm-1": [181, 252], "kinetic_energy_percent": {"F": 94}}, {"branches": 1, "range_cm-1": [262, 268], "kinetic_energy_percent": {"F": 87, "Ag": 13}}, {"branches": 2, "range_cm-1": [293, 319], "kinetic_energy_percent": {"F": 83, "Ag": 17}}, {"branches": 9, "range_cm-1": [339, 381], "kinetic_energy_percent": {"F": 84, "As": 11}}, {"branches": 2, "range_cm-1": [540, 545], "kinetic_energy_percent": {"F": 100}}, {"branches": 1, "range_cm-1": [633, 634], "kinetic_energy_percent": {"F": 100}}, {"branches": 3, "range_cm-1": [651, 657], "kinetic_energy_percent": {"F": 70, "As": 30}}], "zero_point_energy_meV_per_atom": 39.9, "vibrational_free_energy_meV_per_atom": {"50 K": 38, "100 K": 33, "200 K": 10, "298 K": -22, "600 K": -160, "1000 K": -402}, "vibrational_entropy_J_per_K_mol_atoms": {"50 K": 7.2, "100 K": 15.1, "200 K": 27.0, "298 K": 35.4, "600 K": 51.6, "1000 K": 64.1}, "isochoric_heat_capacity_J_per_K_mol_atoms": {"50 K": 8.8, "100 K": 14.3, "200 K": 19.8, "298 K": 22.0, "600 K": 24.1, "1000 K": 24.6}, "isochoric_specific_heat_at_298_K_J_per_g_K": 0.44, "mean_on_site_force_constant_N_per_m": {"Ag": 83, "As": 764, "F": 113}, "rms_displacement_along_one_axis_at_298_K_Å": null, "rms_displacement_along_one_axis_at_0_K_Å": null, "rms_displacement_by_axis_at_298_K_Å": null}, "ground_state": {"method": "r²SCAN", "program": "dft", "energy_above_hull_meV_per_atom": 32, "magnetic_order": "ferromagnetic", "kind_of_order_is_decided_in_this_method": false}, "notes_on_the_results": {"notes": ["The zone's boundary is listed only where a wave doubles the cell. The softest mode there has 65% of its kinetic energy on Ag and 25% on F, and moves the atoms mostly perpendicular to c.", "Every element moves unusually far, at least in one direction, so the interpolation may have made a sound branch too soft. So the displacements are unsettled and may be far off, and the sums at 50 to 200 K are less sure than the rest.", "It's calculated as a metal, without LO–TO splitting, so if the real crystal has a gap, the top of each band of modes may be too low.", "The forces are those of its calculated ferromagnetic order at 0 K.", "The dispersion's lines are in the reciprocal axes of the conventional cell, and run from Γ up to the wave that doubles the primitive cell. A point with * is interpolated, which is least sure for the lowest branches, and can make a real mode imaginary. Here the interpolation may well make the lowest modes too soft.", "The remaining notes are on the crystal's structure and ground state.", "The magnetic order is undecided, since a rougher run with opposed spins, which are slight within the atomic spheres, ended near or below parallel spins and wasn't followed up.", "The ground state's Fermi level lies about 0.2 eV below a gap of about 1.2 eV, with 1 hole between them for every 19 atoms."]}, "run_times": {"this_property": ["r²SCAN single point, 123 runs (spin-polarised): from 25 s (19 atoms, 160 k-points) to 7.9 min (38 atoms, 256 k-points) on 16 vCPUs, summing to 6.4 h.", "phonopy, phonon spectrum and thermal properties from given force constants (19 atoms): 3 s on 4 vCPUs (AMD EPYC).", "phonopy, phonon density of states from given force constants (19 atoms): 2 s on 4 vCPUs (AMD EPYC).", "phonopy, phonon dispersion from given force constants (19 atoms): 3 s on 4 vCPUs (AMD EPYC).", "Together these used 102 vCPU-hours."]}}